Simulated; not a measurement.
{"formula": "YSc2ZrSb2", "space_group": "I4mm", "property": "plasma frequency and Fermi velocity", "method": {"name": "r²SCAN", "program": "The DFT code and BoltzTraP2 26.3.1", "known_error": "In our tests on 28 metals, its plasma frequencies missed the measured ones by 13% in the median and were mostly too high, most of all in the magnets Fe and FeSn, at 1.7 and 2.6 times the measured."}, "notes": ["BoltzTraP2 interpolated the bands from 335 irreducible k-points. The sums over the Fermi surface are at 300 K, without spin–orbit coupling. The plasma frequency is Drude's, unscreened. All electrons are taken to have one mean free path λ, which isn't calculated. Correlations that make electrons heavier are left out.", "These are the figures of the magnetic order that is given, and can change much with that order."], "caution": "The crystal's structure or ground state is in some doubt; see the notes after the results.", "values": {"plasma_frequency_eV": 2.53, "rms_fermi_velocity_1e5_m_per_s": 2.75, "resistivity_times_mean_free_path_1e-16_ohm_m2": 22.4, "lowest_plasma_frequency_eV": 1.64, "highest_plasma_frequency_eV": 2.87, "resistivity_times_mean_free_path_along_best_axis_1e-16_ohm_m2": 17.8, "resistivity_times_mean_free_path_along_worst_axis_1e-16_ohm_m2": 47.0, "spin_polarisation_of_current_percent": 16}, "structure": {"cell": {"a": 4.228, "c": 16.202}, "sites": [["Y", "2a", 0, 0, 0], ["Sc", "4b", 0, 0.5, 0.184], ["Zr", "2a", 0, 0, 0.3579], ["Sb", "2a", 0, 0, 0.5487], ["Sb", "2a", 0, 0, 0.8138]], "relaxed_in": "r²SCAN", "starting_structure": "a calculated one from the Open Quantum Materials Database"}, "ground_state": {"method": "r²SCAN", "program": "dft", "energy_above_hull_meV_per_atom": 80, "magnetic_order": "ferromagnetic", "kind_of_order_is_decided_in_this_method": false}, "notes_on_the_results": {"notes": ["The plasma frequency is 2.87 eV in the ab plane and 1.64 along c, with a root mean square of 2.53.", "The resistivity times λ is 17.8 × 10⁻¹⁶ Ω m² in the ab plane and 47.0 along c, with a harmonic mean of 22.4.", "The mean plasma frequency is 1.93 eV for the majority spin and 1.64 eV for the minority spin, which add in squares. In these sums the two spins have 0.51 and 0.27 states per eV and atom, with root-mean-square velocities of 2.60 and 3.01 × 10⁵ m/s. With one relaxation time, the current's spin polarisation is 16%, in favour of the majority spin.", "The remaining notes are on the crystal's structure and ground state.", "The magnetic order is undecided, since the lowest states are too close to rank with confidence. DFT often gives a metal weak moments that the real one lacks, so this one's may not be real."]}, "run_times": {"this_property": ["r²SCAN single point with band energies (6 atoms, 576 k-points, bands at 60 k-points, spin-polarised): 77 s on 4 vCPUs (Intel Xeon).", "r²SCAN single point with band energies, 4 runs (6 atoms, 576 k-points, spin-polarised): from 10 s (bands at 157 k-points) to 24 s (bands at 320 k-points) on 16 vCPUs (AMD EPYC), summing to 75 s.", "BoltzTraP2, band interpolation and Boltzmann transport, 3 runs (6 atoms): from 5 s (9 bands, 60 irreducible k-points) to 7 s (10 bands, 335 irreducible k-points) on 4 vCPUs (AMD EPYC), summing to 19 s.", "Together these used 26 vCPU-minutes."]}}